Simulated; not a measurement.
{"formula": "CsNaGa2I8", "space_group": "R-3", "property": "orbital make-up of the electronic states", "method": {"name": "r²SCAN+rVV10, with Löwdin's projections of the states", "program": "our DFT code", "known_error": "In our tests on 61 crystals, our DFT code and VASP agreed within 0.05 eV on a centre and 1 point on a share nine times in ten, but another choice of orbitals often changes a share by 10 to 60% of itself, and typically moves a centre by 0.1 eV, or by 0.3 for an early metal's d and 0.7 for a metal's p."}, "notes": ["Our DFT code projects the states on free atoms' orbitals, made orthogonal by Löwdin's method, and our own script averages over energy, so counts and shares are approximate.", "A shell's centre is the mean energy of the middle 80% of its filled states, over all its element's atoms, and its marks are the means around their 10% and 90% points. Its count includes its share of the bonds, so a formally empty shell has one too.", "Energies are from the valence-band top, and states are counted down to −17 eV. A shell may have gaps between its marks, so its centre is a mean and needn't be a level. Weight in a distant band can pull a mark far out, and the centre too.", "The shares of the highest filled and the lowest empty state are means over any states that are degenerate with them. Those within 0.3 eV can differ, since a flatter band nearby can outweigh that state.", "The rest of the states lies in shells that aren't named, such as most elements' outer s, or in no orbital, as between the atoms. Most metals' empty p shells aren't projected on, so their neighbours' counts and shares take in part of that weight.", "The empty d shell of Cs isn't projected on, so the other atoms' shares take in part of that weight.", "These states are calculated without spin–orbit coupling, which would split Cs 5p and I 5p.", "The remaining notes are on the crystal's structure and ground state.", "The gap of a halide in r²SCAN+rVV10 is typically 25 to 35% too narrow, by our tests.", "With spin–orbit coupling a gap in r²SCAN+rVV10 is usually too narrow, so it needn't be nearer the real one than the gap without."], "values": {"filled_shells": {"Cs 5p": {"electrons_per_atom": 6.0, "centre_eV": -7.26, "lower_mark_eV": -7.3, "upper_mark_eV": -7.2}, "Ga 4s": {"electrons_per_atom": 1.1, "centre_eV": -6.68, "lower_mark_eV": -12.2, "upper_mark_eV": -5.3}, "Ga 4p": {"electrons_per_atom": 1.8, "centre_eV": null, "lower_mark_eV": null, "upper_mark_eV": -1.8}, "I 5p": {"electrons_per_atom": 5.3, "centre_eV": -1.26, "lower_mark_eV": -3.2, "upper_mark_eV": -0.2}}, "shares_within_0.3_eV_of_the_valence_band_top_percent": {"I 5p": 99, "the rest": 1}, "shares_within_0.3_eV_of_the_conduction_band_bottom_percent": {"I 5p": 49, "Ga 4s": 39, "Ga 4p": 1, "the rest": 11}, "shares_of_the_highest_filled_state_percent": {"I 5p": 99, "the rest": 1}, "shares_of_the_lowest_empty_state_percent": {"I 5p": 48, "Ga 4s": 39, "Ga 4p": 1, "the rest": 12}}, "structure": {"cell": {"a": 7.347, "c": 31.378}, "sites": [["Cs", "3a", 0, 0, 0], ["Na", "3b", 0, 0, 0.5], ["Ga", "6c", 0, 0, 0.252], ["I", "6c", 0, 0, 0.3333], ["I", "18f", 0.0091, 0.3563, 0.5594]], "relaxed_in": "r²SCAN+rVV10", "starting_structure": "a calculated one from the Alexandria database"}, "ground_state": {"method": "r²SCAN+rVV10", "program": "our DFT code", "energy_above_hull_meV_per_atom": 0, "magnetic_order": "none"}, "notes_on_the_results": {"notes": ["Part of Ga 4p lies far down, among the s bands, which pull its lower mark down to −11.6 eV, and can pull its centre too, which comes out at −4.94 eV, so neither is given as a value.", "The highest energy at which Cs 5p holds most of the states is −7.22 eV, and the next band begins 1.70 eV above that."]}, "run_times": {"this_property": ["Our DFT code, r²SCAN+rVV10 single point with density of states (12 atoms, 4×4×4 k-mesh, 9×9×9 k-mesh for the density of states): 65 s on 16 vCPUs (Intel Xeon)."]}}